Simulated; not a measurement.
{"formula": "K5TaO4Cl2", "space_group": "Amm2", "property": "relaxed structure and formation energy", "method": {"name": "r²SCAN", "program": "dft", "known_error": "On oxides and halides in our tests, it missed measured formation enthalpies by 0.07 eV per atom and volumes by 1% on average. Its competing phases and elements may have used any of our builds. Put on one zero, their energies agreed within 0.13 meV per atom in nine of ten, but about one magnetic run in fifty ended in another state."}, "notes": ["A learned potential took the relaxation's first steps, and DFT finished it. No distortion of lower symmetry was looked for, except any that an order of spins or orbitals brings, so the crystal may be unstable against one.", "The values with spin–orbit coupling rest on a further run, with no atom moved. All the others leave it out.", "The hull is built from a list of measured and predicted phases of these elements, in the same method. Most of those were relaxed by a learned potential and then loosely by DFT, which in a few left the potential's cell as it was.", "In our tests the cohesive energies of 22 transition metals missed by 0.4 eV per atom on average, and a compound carries its elements' errors in proportion.", "A label such as K1 counts that element's sites, in the structure's order.", "The formation energy is relative to bcc K, bcc Ta, O₂ molecules and Cl₂ molecules.", "Our list of phases has no other structure of this formula, so none was compared.", "In a wide-gap oxide of Ti, V, Nb, Ta, Mo or W, the gap in r²SCAN is typically 0 to 15% below the measured edge of absorption, by our tests."], "structure": {"cell": {"a": 8.32, "b": 10.207, "c": 6.541}, "sites": [["K", "2a", 0, 0, 0], ["K", "8f", 0.2916, 0.1799, 0.3861], ["Ta", "2b", 0.5, 0, 0.8998], ["O", "4c", 0.3213, 0, 0.0703], ["O", "4e", 0.5, 0.1479, 0.7315], ["Cl", "4d", 0, 0.1947, 0.6544]], "relaxed_in": "r²SCAN", "before_relaxation": {"source": "a calculated one from the Alexandria database", "space_group": "Amm2", "cell": {"a": 8.392, "b": 10.461, "c": 6.655}, "sites": [["K", "2a", 0, 0, 0], ["K", "8f", 0.2904, 0.181, 0.3951], ["Ta", "2b", 0.5, 0, 0.9129], ["O", "4c", 0.3215, 0, 0.0843], ["O", "4e", 0.5, 0.1462, 0.7476], ["Cl", "4d", 0, 0.1965, 0.663]]}}, "values": {"formation_energy_eV_per_atom": -2.332, "energy_above_hull_meV_per_atom": 53, "cohesive_energy_eV_per_atom": 4.51, "band_gap_eV": 4.5, "gap_is_direct": false, "least_direct_gap_eV": 4.54, "density_g_per_cm3": 3.06, "volume_Å3_per_atom": 23.14, "magnetic_order": "none", "formation_energy_with_spin_orbit_eV_per_atom": -2.332, "band_gap_with_spin_orbit_eV": 4.5, "least_direct_gap_with_spin_orbit_eV": 4.54, "dimensions_of_bonding": 3, "is_polar": true, "nearest_neighbours_Å": {"Ta–O": 1.86, "K–O": 2.67, "K–Cl": 3.0}, "neighbours": {"K1": "2 O at 2.71 Å (160° apart) and 4 Cl (2 at 3.01 and 2 at 3.28 Å)", "K2": "4 O (3 at 2.67 to 2.87 and 1 at 3.49 Å), 2 Cl at 3.00 and 3.13 Å and 4 K (1 at 3.47, 2 at 3.57 and 1 at 3.67 Å)", "Ta": "4 O (2 at 1.86 and 2 at 1.87 Å) [TaO₄ tetrahedron]", "O1": "1 Ta at 1.86 Å and 5 K (1 at 2.71, 2 at 2.77 and 2 at 3.49 Å)", "O2": "1 Ta at 1.87 Å and 4 K (2 at 2.67 and 2 at 2.87 Å)", "Cl": "6 K at 3.00 to 3.28 Å"}, "shortest_distances_of_other_pairs_Å": {"K–Ta": 3.7}, "lowest_mixture_of_other_formulas": [{"formula": "K3TaO4", "space_group": "P-1", "share_of_atoms": 0.667, "formation_energy_eV_per_atom": -2.459, "structure_is_by_analogy": true}, {"formula": "KCl", "space_group": "Fm-3m", "share_of_atoms": 0.333, "formation_energy_eV_per_atom": -2.238, "structure_is_from": "the Materials Project"}], "energy_above_that_mixture_meV_per_atom": 53}, "notes_on_the_results": {"notes": ["No moments survive from a start with parallel spins.", "The band gap is indirect, from the zone-boundary point k = (0, 1, 0) to Γ. The least direct gap lies at Γ. Here k is in the reciprocal axes of the conventional cell."]}, "run_times": {"relaxation_and_ground_state": ["The learned potential PET-MAD, first guess at the structure, which DFT may not use (12 atoms): 18 s on 4 vCPUs (AMD EPYC).", "r²SCAN single point, 3 runs (12 atoms): from 6 s (24 k-points) to 42 s (144 k-points) on 4 vCPUs (Intel Xeon), summing to 68 s.", "r²SCAN relaxation (12 atoms, 45 k-points, 4 steps): 18 s on 4 vCPUs (Intel Xeon).", "r²SCAN single point with band energies, 2 runs (12 atoms, 45 k-points): 13 s (bands at 8 k-points) and 25 s (bands at 53 k-points) on 4 vCPUs (Intel Xeon).", "r²SCAN+SOC single point with band energies (12 atoms, 24 k-points, bands at 11 k-points): 12 s on 16 vCPUs (Intel Xeon).", "Together these used 13 vCPU-minutes."]}}